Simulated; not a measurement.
{"formula": "Sr8CuAu2", "space_group": "C2/m", "property": "Bader charges", "method": {"name": "r²SCAN, with Bader's analysis of the density", "program": "our DFT code", "known_error": "In our tests on over 100 crystals, our DFT code's and VASP's mean charges of an element differed by 0.01 e in the median, and by about 0.3 e at most, in perchlorates, where our DFT code's match a calculation with all the electrons."}, "notes": ["Sites are numbered by element in the order of the structure's list, and are given only where an element's atoms differ by 0.05 e or more.", "A Bader charge is not an oxidation state: in a salt it's usually smaller, and in an alloy it also counts how the atoms share the space.", "Our own script averages the atoms' charges, and gives any maximum of the density on a bond between two like atoms of a non-metal or metalloid to those atoms.", "Electrons between the atoms, as in an electride, count as an atom's unless the density has a maximum there.", "The values leave out spin–orbit coupling."], "values": {"mean_charges_e": {"Sr": 0.95, "Cu": -2.52, "Au": -2.54}, "charges_of_unlike_sites_e": {"Sr1": 0.82, "Sr2": 0.88, "Sr3": 1.05}, "mean_basin_volumes_Å3": {"Sr": 34.6, "Cu": 63.5, "Au": 64.3}}, "structure": {"cell": {"a": 13.49, "b": 9.695, "c": 7.524, "beta": 107.7}, "sites": [["Sr", "4i", 0.1351, 0, 0.7462], ["Sr", "4i", 0.4227, 0, 0.2334], ["Sr", "8j", 0.1472, 0.2075, 0.2542], ["Cu", "2a", 0, 0, 0], ["Au", "4i", 0.3125, 0, 0.5486]], "relaxed_in": "r²SCAN", "starting_structure": "a calculated one from the Alexandria database"}, "ground_state": {"method": "r²SCAN", "program": "our DFT code", "energy_above_hull_meV_per_atom": 45, "magnetic_order": "none"}, "run_times": {"this_property": ["Our DFT code, r²SCAN single point with Bader charges (11 atoms, 196 k-points): 13 s on 16 vCPUs (AMD EPYC)."]}}